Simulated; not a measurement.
{"formula": "Tb(CH3ON)2(HCO2)3", "space_group": "C2", "property": "a calculation that gave no result", "of": {"calculation": "a search for hops in a learned potential", "settings": {"ion": "H", "by": "interstitial", "charge": 1}}, "method": {"name": "a search for hops in a learned potential, for the crystal as relaxed in r²SCAN", "program": "UPET 0.3.1, and our DFT code"}, "notes": ["The remaining notes are on the crystal's structure and ground state.", "Another structure of this formula may hold other molecules, as an isomer does, and then isn't a form of the same compound.", "Tb is calculated as trivalent, with its 4f electrons held in the core, so their moment and levels are left out. Its PAW file is pslibrary's, regenerated with an added f projector that was set by agreement with VASP.", "Tb's filled 4f level can really lie above the anions' bands, and narrow the gap greatly.", "The gap in r²SCAN is usually too narrow, unless a real 4f level lies inside it."], "caution": "The crystal's structure or ground state is in some doubt; see the notes after the results.", "structure": {"cell": {"a": 11.339, "b": 7.078, "c": 6.542, "beta": 109}, "sites": [["N", "4c", 0.1506, 0, 0.9709], ["H", "2a", 0, 0.3987, 0], ["H", "4c", 0.0128, 0.0217, 0.6829], ["H", "4c", 0.1245, 0.8637, 0.9758], ["H", "4c", 0.1883, 0.8549, 0.393], ["H", "4c", 0.2184, 0.0591, 0.0978], ["Tb", "2b", 0, 0.4824, 0.5], ["C", "2a", 0, 0.553, 0], ["C", "4c", 0.089, 0.0992, 0.7998], ["C", "4c", 0.2395, 0.7813, 0.5446], ["O", "4c", 0.004, 0.6366, 0.8321], ["O", "4c", 0.1123, 0.2663, 0.7673], ["O", "4c", 0.1469, 0.3131, 0.3706], ["O", "4c", 0.177, 0.67, 0.6205]], "relaxed_in": "r²SCAN", "starting_structure": "a measured one from the Crystallography Open Database"}, "ground_state": {"method": "r²SCAN", "program": "our DFT code", "energy_above_hull_meV_per_atom": 122, "magnetic_order_without_4f_moments": "none"}, "notes_on_the_results": {"notes": ["No barrier is given for interstitial H⁺, since the search in the learned potential failed to reach the saddle of a hop that may decide the barrier. So DFT had no sound path to calculate. The search ran in the learned potential PET-OMat, in a supercell of 100 atoms that repeats every 9.6 Å, with the crystal's lattice held. The interstitial and its saddles were then relaxed again in a cell of 300 atoms (14.2 Å), whose energies are given. The potential has no notion of charge. The interstitial can rest in several forms. Form A is spread out, with 3 H atoms off their sites in place of 2, whose sites span 4.06 Å (1 atom of O has moved 1.0 Å). Form B, which is 0.03 eV higher, is a pair of H atoms 2.85 Å apart that share one H1 site (1 atom of O has moved 1.0 Å). Form C, which is 0.29 eV higher, is a pair of H atoms 3.00 Å apart that share one H2 site. Form D, which is 0.29 eV higher, is at (0.86, 0.45, 0.07), with 1 O at 1.03 Å, 1 more O at 1.54 Å and 1 C at 1.91 Å (1 atom of O has moved 1.6 Å). Energies are counted from the interstitial's lowest form. The interstitial's lowest hops are one from form A to form C, in which 5 atoms move, but not in step, by 2.04, 1.56, 1.09, 1.08 and 1.04 Å, with its saddle at 0.52 eV; one from form A to form B, in which 5 atoms move, but not in step, by 3.39, 2.69, 1.09, 1.07 and 1.04 Å, at 0.66 eV in the smaller cell; one from form C to form D, in which 3 atoms move, but not in step, by 2.65, 1.84 and 1.08 Å, at 1.81 eV; one from form B to form C, in which 3 atoms move, but not in step, by 1.37, 1.08 and 1.07 Å, at 1.88 eV; one from form C to form D, in which 3 atoms move together, by 2.96, 1.86 and 1.08 Å, at 2.40 eV in the smaller cell. A saddle that is given only for the smaller cell couldn't be followed into the larger. Of 80 candidate hops, 6 were followed to a saddle. As the potential relaxes them, without DFT, the hops that it followed to a saddle cross the crystal along b at 1.88 eV, which is at best an upper limit. That figure doesn't count as a value. Halfway along, and roughly relaxed by the potential in the smaller cell, one hop whose saddle wasn't reached lies at 0.47 eV. The search broke down there, so that is no result. Its band had its highest image at 2.15 eV when given up, which is no result either. Every barrier, place, length and energy here, but the perfect crystal's, comes from structures that the learned potential relaxed and DFT didn't. Fixed settings of the search for hops, unless a run says otherwise: BFGS relaxes the defect's forms to 0.015 eV/Å or for 150 steps, whichever comes first. Each hop is first relaxed halfway along, in up to 5 of the roomiest ways past the atoms in between. Only hops that may bear on a barrier, and a few more, get a band, by one of those ways. Another way gets one only if its middle lies below that band's top, so a lower way can be missed. A band starts with 5 to 9 images between its ends, and has springs of 1 eV/Å² and the improved tangent. FIRE moves it to 0.3 eV/Å or for 25 steps, and then, with its top image climbing and looser limits for the others, to 0.04 eV/Å or for 80 steps. A band that passes a resting place is split there. A top image that hasn't settled is then moved on its own, by BFGS. A hop is given up if its ends relax to other places, if over 0.12 eV/Å is left on its top image, or if an atom jumps over 2.2 Å between images. In a larger cell BFGS relaxes each form and saddle to 0.01 eV/Å or for 110 steps, with a saddle kept from moving along its unstable mode, or along its band if none is found. It counts as lost there if its fastest atom's distance to one of its 4 nearest neighbours changes by over 0.3 Å. Any band still running 120 minutes into the search is stopped, and so is any relaxation at 180 minutes. Fixed settings of the denser bands in PET-OMat: up to 12 hops that still have no saddle, and may decide the easiest path or the barrier that was asked for, get such bands from two starts, and keep the lower. Those have 7 to 35 images between their ends, whatever number the run has set, and springs of 5 eV/Å². FIRE moves them whole for up to 250 steps, and only then do their top images climb, by BFGS. They are given up 220 minutes into the search, and in this potential the search's other two limits on time are 180 minutes longer than usual. Within one search, any second potential only recalculates the energies, with no atom moved, and its figures aren't given here.", "The remaining notes are on the crystal's structure and ground state.", "Another structure of this formula, a measured one (COD 1562662) in space group C222_1, lies 6 meV per atom below the crystal."]}, "run_times": {"this_calculation": ["The learned potential PET-OMat, relaxations and nudged elastic bands for an interstitial's hops, then single points of the smaller cell in MACE-MPA-0 (101 atoms, at least 6 paths, minima and saddles relaxed again with 301 atoms): 5.1 h on 16 vCPUs (Intel Xeon)."]}}